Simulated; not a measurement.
{"reaction": "[ScEt3]2 → 2 ScEt3", "what": "Splitting the dimer of triethylscandium, in the gas", "ligands": {"Et": "ethyl"}, "about": "Each species is calculated as one uncharged molecule in vacuum, in its lowest form found, whatever its form in a real solid, liquid or vapour. Molecules are chosen to fill series, and some have never been made.", "series": ["Splitting the dimer of MEt3, in the gas", "Splitting the dimer of ScZ3, in the gas"], "method": {"program": "The DFT code, in Gaussian basis sets, with all electrons and scalar relativity (X2C).", "structures": "Shapes, conformers and spins were searched with the learned potential OrbMol-v2. The lowest few of each spin were then relaxed in PBE0-D3(BJ), which also gave the harmonic vibrations. That used x2c-TZVPPall on C and H, and the energies' basis on other atoms.", "energies": "Single points on those structures, each with a search for lower electronic states, in x2c-TZVPPall (quadruple zeta from K on) with added diffuse functions, and with no counterpoise correction. Open shells are unrestricted, and so is a singlet where that lowers it. Each species has the spin that is lowest in ωB97M-V, which is the main method. ωB97M(2) is a double hybrid.", "CCSD(T)": "On restricted Hartree–Fock orbitals, in x2c-TZVPPall, plus MP2's change on going to x2c-QZVPPall with added diffuse functions. Hf to Hg instead have cc-pwCVTZ-PP and cc-pwCVQZ-PP, with core potentials. The valence is correlated, with any shells just under it, and the rest is frozen. It isn't extrapolated to a complete basis.", "thermal_terms": "An ideal gas at 1 bar, of rigid rotors with PBE0-D3(BJ)'s unscaled harmonic vibrations. The entropy of modes under about 100 cm⁻¹ is damped by Grimme's formula. Only one conformer counts, so entropies and free energies of floppy molecules are rough. All the methods share these terms, and the spin–orbit shift.", "charges_and_bond_orders": "Intrinsic charges and spin populations come from the DFT code's own form of intrinsic atomic orbitals, and bond orders are Wiberg–Mayer indices in similar orbitals.", "spin_orbit_coupling": "Only degenerate radicals' first-order lowering is counted, from their PBE0 orbitals, or for a free atom from the DFT code's built-in PBE atom."}, "check_against_measurements": "This reaction counts as unchecked, as the check had too few cases like it. On 20 measured enthalpies of splitting dimers (halides of Li, Na, K, Al, Ga, In, Sn and Fe, and Al2Me6), ωB97M-V is off by a mean of 5 kJ/mol (3.1%), and passes the marks that were set beforehand.", "check_of_the_search": "Of 139 random reactions that were searched again, with 2.5 times the effort and other random starts, 0 of 263 species and 2 of 32 saddles came out over 4 kJ/mol lower. The largest fall in a barrier was 41 kJ/mol (13%). The reaction enthalpies moved by a mean of 0.1 kJ/mol (0.04%). That leaves out 1 whose repeat hadn't ended.", "products_less_reactants": {"enthalpy_at_298_K_kJ_per_mol": {"ωB97M-V": 191.1, "PBE0-D3(BJ)": 195.5, "r²SCAN-D4": 181.5, "ωB97M(2)": 202.4, "CCSD(T)": 212.5}, "agreement": "The 5 values agree on its sign. They span 31 kJ/mol, or 16% of ωB97M-V's.", "its_parts_kJ_per_mol": {"ωB97M-V electronic energy": 203.3, "spin–orbit shift": 0.0, "PBE0-D3(BJ) zero-point energy": -11.4, "heating to 298 K": -0.7}, "PBE0-D3(BJ)_entropy_at_298_K_J_per_mol_K": 200, "ωB97M-V_Gibbs_energy_at_1_bar_kJ_per_mol": {"298 K": 132, "500 K": 90, "700 K": 50}, "D3(BJ)_dispersion's_part_of_PBE0's_value_kJ_per_mol": 36.0}, "ceilings_on_the_rate": {"method": "A rough ceiling, as no path was searched: the equilibrium constant, times the rate at which the two products would rejoin if every collision of hard spheres 5 Å across did so, and at most kT/h. A barrier to rejoining, a change of spin or the need to line up makes the real rate lower, perhaps by powers of ten. It's the forward rate alone, in the high-pressure limit, so a small molecule at a reactor's pressure can be far slower, and a surface far faster. The rates aren't checked against measurements, and an error of 10 kJ/mol changes one 8-fold at 300 °C. The methods share their entropies, whose error can be tenfold too, and isn't in the spread.", "200 °C": {"log10_of_the_rate_per_s": {"ωB97M-V": -1.2, "PBE0-D3(BJ)": -1.7, "r²SCAN-D4": -0.2, "ωB97M(2)": -2.5, "CCSD(T)": -3.6}, "spread_across_methods_in_powers_of_ten": 3.4, "in_ωB97M-V": {"set_by": "the products' parting", "ΔH_kJ_per_mol": 189, "log10_of_the_prefactor_of_exp(−ΔH/RT)_per_s": 19.7}}, "300 °C": {"log10_of_the_rate_per_s": {"ωB97M-V": 2.4, "PBE0-D3(BJ)": 2.0, "r²SCAN-D4": 3.3, "ωB97M(2)": 1.4, "CCSD(T)": 0.5}, "spread_across_methods_in_powers_of_ten": 2.8, "in_ωB97M-V": {"set_by": "the products' parting", "ΔH_kJ_per_mol": 188, "log10_of_the_prefactor_of_exp(−ΔH/RT)_per_s": 19.6}}, "400 °C": {"log10_of_the_rate_per_s": {"ωB97M-V": 5.0, "PBE0-D3(BJ)": 4.7, "r²SCAN-D4": 5.7, "ωB97M(2)": 4.1, "CCSD(T)": 3.3}, "spread_across_methods_in_powers_of_ten": 2.4, "in_ωB97M-V": {"set_by": "the products' parting", "ΔH_kJ_per_mol": 187, "log10_of_the_prefactor_of_exp(−ΔH/RT)_per_s": 19.5}}}, "species": [{"species": "[ScEt3]2", "name": "triethylscandium dimer", "formula": "C12H30Sc2", "spin": "singlet", "starts_relaxed": {"by the learned potential": 112, "by DFT, until clearly higher": 4}, "in_PBE0-D3(BJ)": {"bonds_to_the_centre": [{"ligand": "Et", "count": 4, "distances_Å": {"Sc–C": 2.198}, "bond_order": 0.77, "relaxed_force_constant_N_per_m": 146, "ligand's_intrinsic_charge_e": -0.47}, {"ligand": "Et", "count": 2, "binds": "bridging", "distances_Å": {"Sc–C": [2.297, 2.366]}, "sum_of_those_bonds'_orders": 0.83, "ligand's_intrinsic_charge_e": -0.35}], "angles_degrees": {"C–Sc–C": [98, 104, 109, 112, 115, 117]}, "distance_between_the_centres_Å": 3.063, "bond_order_between_the_centres": 0.1, "centre's_charge_e": {"intrinsic": 1.29, "Bader": 1.86}, "dipole_moment_D": 0.32, "highest_filled_level_eV": -5.95, "orbital_gap_eV": 5.27, "zero_point_energy_kJ_per_mol": 996.2, "entropy_at_298_K_J_per_mol_K": 730, "strongest_harmonic_infrared_bands_[cm⁻¹,km/mol]": [[475, 166], [486, 148], [3003, 169], [3053, 179], [3071, 156]], "atoms_Å": "Sc 0.000 0.000 0.000; C -2.054 -1.854 1.577; C -1.086 -0.689 1.782; H -2.751 -1.667 0.753; H -2.669 -2.072 2.458; H -1.519 -2.779 1.336; H -0.397 -0.924 2.606; H -1.645 0.200 2.116; C 1.753 1.367 1.117; C 2.337 0.231 0.283; H 1.139 2.055 0.512; H 2.499 2.000 1.599; H 1.116 0.990 1.934; H 3.020 0.657 -0.470; H 2.957 -0.403 0.939; C -0.233 2.225 -2.186; C -1.045 1.640 -1.032; H -0.751 3.024 -2.729; H 0.716 2.655 -1.845; H 0.028 1.466 -2.931; H -2.000 1.245 -1.409; H -1.324 2.431 -0.324; Sc 2.366 -1.620 -1.076; C 2.960 0.032 -3.617; C 3.653 -1.026 -2.759; H 2.666 0.910 -3.031; H 3.577 0.408 -4.442; H 2.039 -0.348 -4.075; H 3.943 -1.888 -3.375; H 4.597 -0.626 -2.361; C 0.635 -2.828 -2.392; C 0.050 -1.707 -1.538; H 1.116 -3.606 -1.777; H -0.100 -3.354 -3.003; H 1.392 -2.459 -3.104; H -0.721 -2.138 -0.880; H -0.467 -0.989 -2.196; C 1.857 -3.509 1.139; C 3.049 -3.255 0.215; H 2.094 -4.124 2.014; H 1.039 -4.019 0.618; H 1.426 -2.580 1.541; H 3.920 -2.931 0.801; H 3.355 -4.178 -0.290"}}, {"species": "ScEt3", "name": "triethylscandium", "formula": "C6H15Sc", "spin": "singlet", "starts_relaxed": {"by the learned potential": 36, "by DFT, until clearly higher": 1}, "in_PBE0-D3(BJ)": {"bonds_to_the_centre": [{"ligand": "Et", "count": 3, "distances_Å": {"Sc–C": 2.175}, "bond_order": 0.72, "relaxed_force_constant_N_per_m": 165, "ligand's_intrinsic_charge_e": -0.43}], "angles_degrees": {"C–Sc–C": [117, 118, 124]}, "centre's_charge_e": {"intrinsic": 1.3, "Bader": 1.83}, "dipole_moment_D": 0.8, "highest_filled_level_eV": -5.91, "orbital_gap_eV": 5.25, "zero_point_energy_kJ_per_mol": 492.4, "entropy_at_298_K_J_per_mol_K": 465, "strongest_harmonic_infrared_bands_[cm⁻¹,km/mol]": [[555, 122], [565, 108], [2716, 109], [2726, 80], [3051, 101]], "atoms_Å": "Sc 0.000 0.000 0.000; C -2.494 -0.423 -0.336; C -1.440 -1.427 -0.787; H -3.383 -0.856 0.128; H -2.827 0.232 -1.144; H -2.145 0.282 0.472; H -1.514 -1.641 -1.854; H -1.519 -2.364 -0.231; C 1.665 -1.309 1.407; C 0.685 -0.322 2.040; H 2.638 -0.856 1.208; H 1.834 -2.227 1.974; H 1.325 -1.720 0.416; H 1.203 0.434 2.629; H -0.036 -0.836 2.681; C -0.018 2.505 -0.512; C 0.964 1.549 -1.180; H -0.429 2.124 0.465; H 0.397 3.469 -0.210; H -0.896 2.703 -1.132; H 1.992 1.753 -0.866; H 0.911 1.599 -2.267"}}], "notes_on_the_results": {"remarks": ["The dimer is bridged by 2 Et."]}, "run_times": ["search over shapes, conformers and spins, with the learned potential OrbMol-v2, 2 runs (22 to 44 atoms): 167 to 1,566 s each on 4 vCPUs (AMD EPYC).", "PBE0-D3(BJ) relaxations and vibrations, in the DFT code (44 atoms): 1,674 s on 16 vCPUs (AMD EPYC).", "single points in four functionals, with PBE0's charges and bond orders, in the DFT code (44 atoms): 506 s on 16 vCPUs (AMD EPYC).", "PBE0-D3(BJ) relaxations and vibrations, in the DFT code (22 atoms): 195 s on 8 vCPUs (AMD EPYC).", "single points in four functionals, with PBE0's charges and bond orders, in the DFT code (22 atoms): 176 s on 8 vCPUs (AMD EPYC).", "CCSD(T) in a triple-zeta basis, and MP2 in a quadruple-zeta one, in the DFT code (44 atoms): 181 s on one H200.", "CCSD(T) in a triple-zeta basis, and MP2 in a quadruple-zeta one, in the DFT code (22 atoms): 313 s on 32 vCPUs (AMD EPYC)."]}